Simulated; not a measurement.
{"subject": "a clean grain boundary", "material": "Ru (hcp)", "boundary": "(21-33) twin boundary", "method": "Plane-wave PAW DFT in our DFT code, at 0 K, without vibrations or spin–orbit coupling. The cell is a periodic bicrystal of 64 atoms, with two equivalent boundaries about 12 Å apart. r²SCAN relaxed its atoms (to 0.01 eV/Å, from a shaken start in place of the program's test for saddles) and its third vector, with the other two held at r²SCAN's bulk lattice. The boundary's energy is the bicrystal's excess over the perfect crystal, on the same k-points in the plane. The work of separation is the energy to part one boundary into two faces in the same repeat, so it has no plastic work and no larger reconstruction. The faces are as the cut leaves them, and may keep part of the boundary. r²SCAN relaxed the faces on a coarser mesh, and their energy is on the bicrystal's. The values in PBEsol and RPBE are single points on r²SCAN's structures, scaled evenly to each method's own bulk volume. The bicrystal's mesh has 90 k-points, a Gaussian smearing of 0.15 eV is extrapolated to none, and the smooth cutoff's middle is 450 eV in r²SCAN, 450 eV in PBEsol and 450 eV in RPBE. The search for lower electronic states was on for these energies.", "search": "Potentials only proposed the structures. 671 trials, many with annealing, varied the grains' slide and the boundary's number of atoms, in repeats of up to 2 coincidence cells. Most ran on the learned potential NEP89, and the learned potential PET-MAD ranked the best. The first two searches, which were independent, ended on the same energy. r²SCAN relaxed 2 candidates, and this is the lowest that ended soundly, or the simplest within 0.003 J/m² plus 0.7% of it. The cut is the weakest that the potential found among 54 flat and wavy ones, with the two weakest compared in r²SCAN.", "lab_check": "This sort missed its lab check, of clean boundaries in metals. The median of three of our higher-energy boundaries stood for a polycrystal. The energies were measured hot, and ours are at 0 K. Works of separation are unchecked.", "our_tests": "These are of samples from all our crystals. Of 62 boundaries searched again, about three times as long and from other seeds, 4 fell by 3 to 5% in energy and no other by over 1%. In 30, grains 1.7 times as thick changed the energy by 1.3% on average (at most 6.5%), and the excess volume by 0.03 Å (10% of its mean). Relaxing 13 again, with no symmetry and the program's own tolerances and test for saddles, left 12 within 0.5%, while one grain of the other transformed. On six, VASP's r²SCAN was within 3% of our DFT code's in the work of separation, and in the energy within 4%, or 0.003 J/m² for a twin of 0.02.", "geometry": {"relation": "The upper grain is the lower one turned by 180° about the boundary's normal.", "disorientation_deg": 67, "lower_grain's_directions": {"x": "[11-2-3]"}, "r²SCAN_lattice_constants_A": [2.704, 2.704, 4.262], "in_series": ["twins by 180° about the boundary's normal"]}, "boundary_energy_J_m2": {"r²SCAN": 1.919, "PBEsol": 2.039, "RPBE": 1.749}, "work_of_separation_J_m2": {"r²SCAN": 4.87, "PBEsol": 5.2, "RPBE": 4.04}, "agreement": "The methods agree on the sign of the boundary's energy, and span 15% of r²SCAN's value. The methods agree on the sign of the work of separation, and span 24% of r²SCAN's value.", "r²SCAN_form": {"about": "A bond joins atoms within 3.24 Å. An atom is disturbed if its nearest shells, of twelve or more atoms, lie, as a root mean square, over a tenth of the shortest bond from their places in either grain. A hole's radius is the distance from its middle to the nearest nucleus. Counts are for one boundary.", "excess_volume_A3_per_A2": 0.26, "repeat_in_coincidence_cells": 1, "repeat's_area_A2": 35.9, "the_boundary's_plane_is": "no mirror or glide plane", "disturbed_atoms_per_nm2": 33.4, "net_bonds_missing_per_nm2": 16.7, "bonds_cut_in_separation_per_nm2": 58.5, "shortest_distances_A": {"bicrystal": {"Ru–Ru": 2.44}, "bulk": {"Ru–Ru": 2.64}}, "roomiest_hole's_radius_A": {"bicrystal": 2.1, "bulk": 1.89}}, "r²SCAN_sites": {"about": "The 12 most disturbed of the boundary's unlike sites, and then the bulk's.", "columns": ["element", "height_over_the_boundary_A", "in_each_repeat", "bonds", "shortest_bond_A", "mean_bond_A", "voronoi_volume_A3", "bader_charge_e"], "rows": [["Ru", 0.49, 1, 11, 2.44, 2.66, 13.9, -0.02], ["Ru", 0.38, 1, 11, 2.48, 2.67, 13.9, -0.02], ["Ru", 0.84, 1, 11, 2.6, 2.74, 15.0, 0.0], ["Ru", -0.71, 1, 11, 2.59, 2.68, 14.2, -0.03], ["Ru", -0.67, 1, 11, 2.52, 2.68, 14.1, 0.01], ["Ru", 0.99, 1, 11, 2.55, 2.74, 15.4, 0.01], ["Ru", -1.61, 1, 10, 2.44, 2.6, 13.7, -0.01], ["Ru", 1.8, 1, 11, 2.52, 2.65, 13.7, -0.01], ["Ru", 1.85, 1, 11, 2.59, 2.66, 13.9, 0.02], ["Ru", -1.68, 1, 11, 2.48, 2.63, 13.4, -0.02], ["Ru", -2.15, 1, 11, 2.56, 2.72, 15.0, 0.0], ["Ru", -1.98, 1, 12, 2.6, 2.78, 15.0, -0.01], ["Ru", "bulk", null, 12, 2.64, 2.67, 13.5, 0.0]]}, "r²SCAN_other_forms": [{"repeat_in_coincidence_cells": 1, "boundary_energy_J_m2": 2.196, "excess_volume_A3_per_A2": 0.37}], "r²SCAN_structure": {"about": "The relaxed bicrystal, in Cartesian Å. One boundary lies at z = 12.28, and the other at about 0.", "cell": [[5.048, 0.0, 0.0], [0.724, 7.118, 0.0], [0.0, 0.0, 24.56]], "atoms": ["Ru 2.62 4.41 0.38", "Ru 5.20 3.53 0.49", "Ru 3.37 6.85 0.84", "Ru 0.85 6.13 0.99", "Ru 3.36 2.26 1.80", "Ru 0.86 1.43 1.85", "Ru 4.12 4.76 2.52", "Ru 1.59 3.96 2.68", "Ru 4.10 0.11 3.17", "Ru 2.29 6.45 3.32", "Ru 4.81 2.59 3.99", "Ru 2.28 1.82 4.12", "Ru 5.56 5.10 4.76", "Ru 3.04 4.33 4.88", "Ru 0.50 0.47 5.50", "Ru 3.74 6.82 5.62", "Ru 1.21 2.97 6.22", "Ru 3.73 2.18 6.35", "Ru 1.95 5.47 7.00", "Ru 4.48 4.70 7.12", "Ru 1.97 0.83 7.80", "Ru 4.49 0.07 7.92", "Ru 2.66 3.33 8.41", "Ru 5.17 2.54 8.57", "Ru 3.42 5.85 9.29", "Ru 0.90 5.06 9.37", "Ru 3.41 1.17 10.14", "Ru 0.88 0.40 10.30", "Ru 4.09 3.72 10.60", "Ru 1.57 2.87 10.67", "Ru 4.85 6.11 11.57", "Ru 2.29 5.36 11.61", "Ru 3.15 2.71 12.66", "Ru 0.58 3.59 12.77", "Ru 2.40 0.26 13.12", "Ru 4.93 0.99 13.27", "Ru 2.41 4.86 14.08", "Ru 4.91 5.68 14.13", "Ru 1.65 2.36 14.80", "Ru 4.18 3.16 14.96", "Ru 1.68 7.01 15.45", "Ru 3.48 0.66 15.60", "Ru 0.96 4.52 16.27", "Ru 3.49 5.30 16.40", "Ru 0.22 2.01 17.04", "Ru 2.73 2.79 17.16", "Ru 5.28 6.65 17.78", "Ru 2.03 0.30 17.90", "Ru 4.56 4.15 18.50", "Ru 2.04 4.94 18.63", "Ru 3.82 1.64 19.28", "Ru 1.30 2.42 19.40", "Ru 3.80 6.28 20.08", "Ru 1.28 7.04 20.20", "Ru 3.11 3.79 20.69", "Ru 0.60 4.57 20.85", "Ru 2.35 1.27 21.57", "Ru 4.87 2.06 21.65", "Ru 2.36 5.95 22.42", "Ru 4.89 6.72 22.58", "Ru 1.68 3.40 22.88", "Ru 4.20 4.24 22.95", "Ru 0.92 1.01 23.85", "Ru 3.48 1.76 23.89"]}, "run_times": ["search for the boundary's low forms, on the learned potential NEP89 (in LAMMPS) and the learned potential PET-MAD, 2 runs: 297 to 418 s each on 16 vCPUs (AMD EPYC).", "r²SCAN relaxation of the bulk, in our DFT code (2 atoms): 21 s on 16 vCPUs (AMD EPYC).", "r²SCAN relaxation of one form of the boundary, with single points of it and of the perfect crystal, in our DFT code, 2 runs (64 atoms): 201 to 216 s each on 16 vCPUs (AMD EPYC).", "r²SCAN single points of the bicrystal and the perfect crystal, in our DFT code, 2 runs (64 atoms): 452 to 1,390 s each on 16 vCPUs (AMD EPYC).", "search for the weakest cut, on the learned potential PET-MAD (64 atoms): 77 s on 16 vCPUs (AMD EPYC).", "r²SCAN relaxation and single point of the cleaved cell, in our DFT code, 2 runs (64 atoms): 2,844 to 3,343 s each on 16 vCPUs (AMD EPYC).", "PBEsol relaxation of the bulk, in our DFT code (2 atoms): 17 s on 16 vCPUs (AMD EPYC).", "PBEsol single points of the bicrystal and the perfect crystal, in our DFT code (64 atoms): 323 s on 16 vCPUs (AMD EPYC).", "PBEsol single point of the cleaved cell, in our DFT code (64 atoms): 420 s on 16 vCPUs (AMD EPYC).", "RPBE relaxation of the bulk, in our DFT code (2 atoms): 17 s on 16 vCPUs (AMD EPYC).", "RPBE single points of the bicrystal and the perfect crystal, in our DFT code (64 atoms): 332 s on 16 vCPUs (AMD EPYC).", "RPBE single point of the cleaved cell, in our DFT code (64 atoms): 443 s on 16 vCPUs (AMD EPYC)."]}